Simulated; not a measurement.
{"formula": "MgCuAu2", "space_group": "P4/mmm", "property": "Mössbauer parameters", "of": {"nucleus": "197Au"}, "method": {"name": "r²SCAN", "program": "dft", "known_error": "Those of linear gold(I) were 11 to 38% too small, and those of square-planar gold(III) up to 1.9 mm/s off, most of all where the measured one is near zero."}, "notes": ["Spin–orbit coupling is left out, which can move the gradients at and beside Au. In our tests it moved some heavy elements' by next to nothing, and Bi's in Bi₂Se₃ by over half.", "The line was fitted to shifts from −1.47 to +2.45 mm/s, so one outside that range may be further off."], "structure": {"cell": {"a": 4.151, "c": 3.667}, "sites": [["Mg", "1a", 0, 0, 0], ["Cu", "1c", 0.5, 0.5, 0], ["Au", "2e", 0, 0.5, 0.5]], "relaxed_in": "r²SCAN", "starting_structure": "a calculated one from the Alexandria database"}, "values": {"sites": {"Au": {"isomer_shift_mm_per_s": null, "quadrupole_splitting_mm_per_s": -1.13, "Vzz_1e21_V_per_m2": -10.3, "asymmetry": 0.46, "Vzz_axis": "at right angles to c"}}}, "ground_state": {"method": "r²SCAN", "program": "dft", "energy_above_hull_meV_per_atom": 27, "magnetic_order": "none"}, "notes_on_the_results": {"notes": ["The parameters are for atoms at rest. Velocities are for the γ ray of 77.3 keV. The splitting has the sign of eQVzz, for the ground level's tabulated quadrupole moment Q of +547 mb (Stone, IAEA, INDC(NDS)-0833, 2021).", "At Au the isomer shift comes out as +2.74 mm/s.", "By Löwdin's projections in the DFT code, Au's d orbitals hold 9.79 electrons, and dxy + dx²−y² − (dxz + dyz)/2 − dz² is +0.02, with z along the axis of Vzz. These counts move charge from anions to cations, so they compare only between sites with like neighbours, and to about 0.03 electron. A positive imbalance makes Vzz more positive, but uneven p orbitals, which aren't counted, often outweigh it.", "The isomer shift is against a source in Pt, from the density at the nucleus by a straight line that is fitted to the measured shifts of 12 sites. It misses those by nearly a fifth of their range, so the shift isn't given as a value."]}, "run_times": {"this_property": ["r²SCAN single point with electric field gradients (4 atoms, 15,162 k-points): 1.8 min on 4 vCPUs (Intel Xeon).", "r²SCAN single point with electric field gradients on a coarser k-mesh as a check (4 atoms, 5,880 k-points): 36 s on 4 vCPUs (Intel Xeon).", "r²SCAN single point (4 atoms, 3,146 k-points): 18 s on 4 vCPUs (AMD EPYC).", "Together these used 11 vCPU-minutes."]}}